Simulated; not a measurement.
{"formula": "Ca5Al6O14", "space_group": "Cmc2_1", "property": "Raman spectrum", "method": {"name": "harmonic modes at Γ, from force constants, Born charges and Raman tensors by perturbation theory in r²SCAN, with Placzek's formula for a powder's areas at 532 nm and 300 K, off resonance", "program": "The DFT code, with our own scripts for the modes, their symmetries and their areas", "known_error": "In our tests on 40 insulators, half of 110 measured Raman lines were met within 1.4%, and nine in ten within 7%; the line of largest area was the one that is measured strongest in 8 of 10 crystals (whose spectra we took from memory), and no efficiency was set against a measured one."}, "notes": ["Strongest means of largest area. Widths aren't calculated, and a narrow line may stand taller.", "Stability away from Γ wasn't calculated.", "The remaining notes are on the crystal's structure and ground state.", "The gap in r²SCAN is typically 20 to 30% too narrow, by our tests."], "structure": {"cell": {"a": 11.264, "b": 10.977, "c": 10.283}, "sites": [["Ca", "4a", 0, 0.0245, 0], ["Ca", "8b", 0.1416, 0.3182, 0.0423], ["Ca", "8b", 0.1586, 0.3936, 0.4917], ["Al", "4a", 0, 0.201, 0.3019], ["Al", "4a", 0, 0.4988, 0.7785], ["Al", "8b", 0.1435, 0.1459, 0.7325], ["Al", "8b", 0.2442, 0.0985, 0.2657], ["O", "4a", 0, 0.1272, 0.6737], ["O", "4a", 0, 0.1987, 0.1329], ["O", "4a", 0, 0.3544, 0.3528], ["O", "4a", 0, 0.4929, 0.1093], ["O", "8b", 0.1271, 0.4358, 0.8562], ["O", "8b", 0.1263, 0.1317, 0.3703], ["O", "8b", 0.1593, 0.1488, 0.9015], ["O", "8b", 0.2152, 0.2767, 0.6656], ["O", "8b", 0.2261, 0.0249, 0.6566]], "relaxed_in": "r²SCAN", "starting_structure": "a measured one from the Crystallography Open Database"}, "values": {"lines_allowed_by_symmetry": 147, "strongest_line_cm-1": 603, "strongest_line_percent_of_area": 17, "strongest_line_efficiency_1e-9_per_cm_per_sr": 13, "total_efficiency_1e-9_per_cm_per_sr": 77, "lines": [{"frequency_cm-1": 68, "symmetry": "A2", "area_percent_of_strongest": 11, "kinetic_energy_and_motion": "Ca 44%, O 31%, Al 25%"}, {"frequency_cm-1": 81, "symmetry": "B1", "area_percent_of_strongest": 22, "kinetic_energy_and_motion": "Ca 57%, O 35%"}, {"frequency_cm-1": 128, "symmetry": "A1", "area_percent_of_strongest": 24, "kinetic_energy_and_motion": "O 55%, Ca 28%, Al 17%"}, {"frequency_cm-1": 295, "symmetry": "A1", "area_percent_of_strongest": 42, "kinetic_energy_and_motion": "O 47%, Ca 34%, Al 19%"}, {"frequency_cm-1": 349, "symmetry": "B1", "area_percent_of_strongest": 22, "kinetic_energy_and_motion": "O 73%"}, {"frequency_cm-1": 349, "symmetry": "A1", "area_percent_of_strongest": 16, "kinetic_energy_and_motion": "O 56%, Al 31%"}, {"frequency_cm-1": 588, "symmetry": "A1", "area_percent_of_strongest": 35, "kinetic_energy_and_motion": "O 63%, Al 36%"}, {"frequency_cm-1": 603, "symmetry": "A1", "area_percent_of_strongest": 100, "kinetic_energy_and_motion": "O 70%, Al 29%"}, {"frequency_cm-1": 748, "symmetry": "A1", "area_percent_of_strongest": 18, "kinetic_energy_and_motion": "O 60%, Al 40%; stretches Al–O"}, {"frequency_cm-1": 916, "symmetry": "A2", "area_percent_of_strongest": "<1", "kinetic_energy_and_motion": "O 76%, Al 23%; stretches Al–O"}], "other_lines_cm-1": [91, 101, 110, 113, 115, 116, 128, 137, 139, 143, 149, 149, 150, 160, 163, 166, 170, 179, 183, 186, 191, 191, 192, 194], "optical_modes_by_where_symmetry_allows_them": {"Raman": "34A2", "Raman and infrared": "40A1 + 33B1 + 40B2"}, "mean_electronic_permittivity": 2.92}, "ground_state": {"method": "r²SCAN", "program": "dft", "energy_above_hull_meV_per_atom": 0, "magnetic_order": "none"}, "notes_on_the_results": {"notes": ["Of the 147 lines, 10 are described in full, and 113 of the highest aren't listed at all. What is described has about 48% of the area, and takes in the 8 strongest.", "Polar modes are given at their transverse frequencies, with only the Raman area that is scattered near those. Their longitudinal and oblique waves scatter at other frequencies, up to 945 cm⁻¹, and are left out of the lines, the total and the shares."]}, "run_times": {"this_property": ["r²SCAN DFPT Γ-point phonons, permittivity and Born charges with their ground state (50 atoms, 16 k-points, 64-point k-mesh for the field's response in a reduced basis): 28 min on 16 vCPUs (AMD EPYC).", "r²SCAN DFPT Raman tensors and χ⁽²⁾ with their ground state (50 atoms, 2×2×2 k-mesh, 4×4×4 k-mesh for the field's response in a reduced basis): 32 min on 32 vCPUs (AMD EPYC).", "Together these used 24 vCPU-hours."]}}